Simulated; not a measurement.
{"series": "Sb in elemental metals, on the host's site", "what_changes": "the host", "about": "These values are gathered from the members' own records, and the series may have further members that aren't given here. A pair of members is compared in the methods that have both. The methods disagree on it if two put it in opposite orders, each by more than any stated margin, and it's otherwise too close to tell if one is within that margin. Signs are counted likewise. A percentage is null where the mean size is within the margin. Agreement between methods doesn't show that they're right.", "quantities": [{"quantity": "the solution energy from the guest's element, with the replaced atom going to its own pure element, in eV", "methods_and_checks": [{"for": ["Al", "Ti", "Cu", "Zr", "Nb", "Mo", "Ru", "Rh", "Ag", "Hf", "Ta", "W", "β-W", "Re", "Os", "Ir", "Au"], "about": "Calculated in the DFT code at 0 K, at r²SCAN's structures, which began from a learned potential's search. The other methods are single points. These solution energies haven't been checked against measurements."}, {"for": ["Co", "fcc Co", "Ni", "Pd", "Pt"], "about": "The other methods are single points. These solution energies haven't been checked against measurements."}], "members": [{"member": "Al", "r²SCAN": 1.35, "PBEsol": 1.0, "RPBE": 1.16, "optB86b-vdW": 1.14}, {"member": "Ti", "r²SCAN": -1.34, "PBEsol": -1.34, "RPBE": -1.08, "optB86b-vdW": -1.19}, {"member": "Co"}, {"member": "fcc Co"}, {"member": "Ni"}, {"member": "Cu", "r²SCAN": 0.79, "PBEsol": 0.75, "RPBE": 0.75, "optB86b-vdW": 0.79}, {"member": "Zr", "r²SCAN": -1.54, "PBEsol": -1.6, "RPBE": -1.29, "optB86b-vdW": -1.47}, {"member": "Nb", "r²SCAN": -1.2, "PBEsol": -1.04, "RPBE": -0.84, "optB86b-vdW": -0.9}, {"member": "Mo", "r²SCAN": 0.7, "PBEsol": 0.55, "RPBE": 0.81, "optB86b-vdW": 0.69}, {"member": "Ru", "r²SCAN": 0.75, "PBEsol": 0.72, "RPBE": 0.79, "optB86b-vdW": 0.83}, {"member": "Rh", "r²SCAN": -0.57, "PBEsol": -0.46, "RPBE": -0.45, "optB86b-vdW": -0.4}, {"member": "Pd"}, {"member": "Ag", "r²SCAN": 0.23, "PBEsol": -0.29, "RPBE": 0.27, "optB86b-vdW": 0.08}, {"member": "Hf", "r²SCAN": -0.96, "PBEsol": -1.02, "RPBE": -0.74, "optB86b-vdW": -0.87}, {"member": "Ta", "r²SCAN": -0.47, "PBEsol": -0.21, "RPBE": -0.14, "optB86b-vdW": -0.07}, {"member": "W", "r²SCAN": 2.09, "PBEsol": 1.9, "RPBE": 2.13, "optB86b-vdW": 2.08}, {"member": "β-W", "r²SCAN": 1.93, "PBEsol": 1.72, "RPBE": 1.99, "optB86b-vdW": 1.93}, {"member": "Re", "r²SCAN": 1.44, "PBEsol": 1.42, "RPBE": 1.57, "optB86b-vdW": 1.6}, {"member": "Os", "r²SCAN": 2.41, "PBEsol": 2.3, "RPBE": 2.41, "optB86b-vdW": 2.4}, {"member": "Ir", "r²SCAN": 1.18, "PBEsol": 1.14, "RPBE": 1.18, "optB86b-vdW": 1.22}, {"member": "Pt"}, {"member": "Au", "r²SCAN": 0.6, "PBEsol": 0.14, "RPBE": 0.43, "optB86b-vdW": 0.34}]}, {"quantity": "the migration barrier of the guest and a vacancy as a pair, along the easiest direction, in eV", "methods_and_checks": [{"for": ["Al", "Ti", "Cu", "Zr", "Nb", "Mo", "Ru", "Rh", "Ag", "Hf", "Ta", "W", "β-W", "Re", "Os", "Ir", "Au"], "about": "Calculated in the DFT code at 0 K, at r²SCAN's structures, which began from a learned potential's search. The other methods are single points. In metals, solutes' activation energies by vacancies were on average 6% off the measured ones, and their differences 74%. That misses our mark for the differences."}, {"for": ["Co", "fcc Co", "Ni", "Pd", "Pt"], "about": "The other methods are single points. In metals, solutes' activation energies by vacancies were on average 6% off the measured ones, and their differences 74%. That misses our mark for the differences."}], "members": [{"member": "Al", "r²SCAN": 0.82, "PBEsol": 0.65, "RPBE": 0.63, "optB86b-vdW": 0.58}, {"member": "Ti", "r²SCAN": 0.76, "PBEsol": 0.7, "RPBE": 0.67, "optB86b-vdW": 0.65}, {"member": "Co"}, {"member": "fcc Co"}, {"member": "Ni"}, {"member": "Cu", "r²SCAN": 0.9, "PBEsol": 0.9, "RPBE": 0.75, "optB86b-vdW": 0.82}, {"member": "Zr", "r²SCAN": 1.07, "PBEsol": 1.07, "RPBE": 0.94, "optB86b-vdW": 1.0}, {"member": "Nb", "r²SCAN": 0.79, "PBEsol": 0.83, "RPBE": 0.77, "optB86b-vdW": 0.82}, {"member": "Mo", "r²SCAN": 1.87, "PBEsol": 1.74, "RPBE": 1.68, "optB86b-vdW": 1.68}, {"member": "Ru", "r²SCAN": 2.52, "PBEsol": 2.6, "RPBE": 2.32, "optB86b-vdW": 2.49}, {"member": "Rh", "r²SCAN": 1.97, "PBEsol": 2.12, "RPBE": 1.8, "optB86b-vdW": 1.97}, {"member": "Pd"}, {"member": "Ag", "r²SCAN": 0.65, "PBEsol": 0.75, "RPBE": 0.55, "optB86b-vdW": 0.68}, {"member": "Hf", "r²SCAN": 1.06, "PBEsol": 0.96, "RPBE": 0.97, "optB86b-vdW": 0.93}, {"member": "Ta", "r²SCAN": 1.02, "PBEsol": 1.08, "RPBE": 0.96, "optB86b-vdW": 1.07}, {"member": "W", "r²SCAN": 2.55, "PBEsol": 2.36, "RPBE": 2.29, "optB86b-vdW": 2.31}, {"member": "β-W", "r²SCAN": 3.64, "PBEsol": 3.48, "RPBE": 3.46, "optB86b-vdW": 3.46}, {"member": "Re", "r²SCAN": 2.06, "PBEsol": 2.13, "RPBE": 1.97, "optB86b-vdW": 2.06}, {"member": "Os", "r²SCAN": 3.51, "PBEsol": 3.54, "RPBE": 3.25, "optB86b-vdW": 3.36}, {"member": "Ir", "r²SCAN": 2.7, "PBEsol": 2.83, "RPBE": 2.5, "optB86b-vdW": 2.62}, {"member": "Pt"}, {"member": "Au", "r²SCAN": 0.54, "PBEsol": 0.74, "RPBE": 0.5, "optB86b-vdW": 0.64}]}, {"quantity": "the activation energy with equilibrium vacancies, in eV", "methods_and_checks": [{"for": ["Al", "Ti", "Cu", "Zr", "Nb", "Mo", "Ru", "Rh", "Ag", "Hf", "Ta", "W", "β-W", "Re", "Os", "Ir", "Au"], "about": "Calculated in the DFT code at 0 K, at r²SCAN's structures, which began from a learned potential's search. The other methods are single points. In metals, solutes' activation energies by vacancies were on average 6% off the measured ones, and their differences 74%. That misses our mark for the differences."}, {"for": ["Co", "fcc Co", "Ni", "Pd", "Pt"], "about": "The other methods are single points. In metals, solutes' activation energies by vacancies were on average 6% off the measured ones, and their differences 74%. That misses our mark for the differences."}], "members": [{"member": "Al", "r²SCAN": 1.17, "PBEsol": 1.03, "RPBE": 0.85, "optB86b-vdW": 0.77}, {"member": "Ti", "r²SCAN": 2.79, "PBEsol": 2.66, "RPBE": 2.49, "optB86b-vdW": 2.57}, {"member": "Co"}, {"member": "fcc Co"}, {"member": "Ni"}, {"member": "Cu", "r²SCAN": 1.62, "PBEsol": 1.7, "RPBE": 1.36, "optB86b-vdW": 1.55}, {"member": "Zr", "r²SCAN": 3.1, "PBEsol": 3.04, "RPBE": 2.78, "optB86b-vdW": 2.96}, {"member": "Nb", "r²SCAN": 3.17, "PBEsol": 3.24, "RPBE": 2.97, "optB86b-vdW": 3.18}, {"member": "Mo", "r²SCAN": 4.25, "PBEsol": 4.09, "RPBE": 3.81, "optB86b-vdW": 3.95}, {"member": "Ru", "r²SCAN": 4.65, "PBEsol": 4.94, "RPBE": 4.32, "optB86b-vdW": 4.73}, {"member": "Rh", "r²SCAN": 3.38, "PBEsol": 3.76, "RPBE": 3.11, "optB86b-vdW": 3.53}, {"member": "Pd"}, {"member": "Ag", "r²SCAN": 1.28, "PBEsol": 1.6, "RPBE": 1.03, "optB86b-vdW": 1.45}, {"member": "Hf", "r²SCAN": 3.24, "PBEsol": 3.07, "RPBE": 2.92, "optB86b-vdW": 3.0}, {"member": "Ta", "r²SCAN": 3.72, "PBEsol": 3.78, "RPBE": 3.43, "optB86b-vdW": 3.7}, {"member": "W", "r²SCAN": 5.09, "PBEsol": 4.84, "RPBE": 4.55, "optB86b-vdW": 4.66}, {"member": "β-W", "r²SCAN": 6.28, "PBEsol": 6.09, "RPBE": 5.8, "optB86b-vdW": 5.88}, {"member": "Re", "r²SCAN": 4.69, "PBEsol": 4.95, "RPBE": 4.46, "optB86b-vdW": 4.73}, {"member": "Os", "r²SCAN": 5.78, "PBEsol": 6.01, "RPBE": 5.38, "optB86b-vdW": 5.7}, {"member": "Ir", "r²SCAN": 3.74, "PBEsol": 4.06, "RPBE": 3.4, "optB86b-vdW": 3.77}, {"member": "Pt"}, {"member": "Au", "r²SCAN": 0.77, "PBEsol": 1.19, "RPBE": 0.64, "optB86b-vdW": 1.06}]}, {"quantity": "the binding energy of the lowest pair of the guest and a vacancy, positive where they attract, in eV", "methods_and_checks": [{"for": ["Al", "Ti", "Cu", "Zr", "Nb", "Mo", "Ru", "Rh", "Ag", "Hf", "Ta", "W", "β-W", "Re", "Os", "Ir", "Au"], "about": "Calculated in the DFT code at 0 K, at r²SCAN's structures, which began from a learned potential's search. The other methods are single points. In metals, solutes' activation energies by vacancies were on average 6% off the measured ones, and their differences 74%. That misses our mark for the differences."}, {"for": ["Co", "fcc Co", "Ni", "Pd", "Pt"], "about": "The other methods are single points. In metals, solutes' activation energies by vacancies were on average 6% off the measured ones, and their differences 74%. That misses our mark for the differences."}], "members": [{"member": "Al", "r²SCAN": 0.38, "PBEsol": 0.31, "RPBE": 0.32, "optB86b-vdW": 0.33}, {"member": "Ti", "r²SCAN": 0.31, "PBEsol": 0.25, "RPBE": 0.27, "optB86b-vdW": 0.27}, {"member": "Co"}, {"member": "fcc Co"}, {"member": "Ni"}, {"member": "Cu", "r²SCAN": 0.44, "PBEsol": 0.46, "RPBE": 0.36, "optB86b-vdW": 0.41}, {"member": "Zr", "r²SCAN": 0.26, "PBEsol": 0.2, "RPBE": 0.22, "optB86b-vdW": 0.21}, {"member": "Nb", "r²SCAN": 0.41, "PBEsol": 0.45, "RPBE": 0.41, "optB86b-vdW": 0.45}, {"member": "Mo", "r²SCAN": 0.73, "PBEsol": 0.63, "RPBE": 0.66, "optB86b-vdW": 0.63}, {"member": "Ru", "r²SCAN": 0.69, "PBEsol": 0.71, "RPBE": 0.65, "optB86b-vdW": 0.69}, {"member": "Rh", "r²SCAN": 0.43, "PBEsol": 0.53, "RPBE": 0.45, "optB86b-vdW": 0.49}, {"member": "Pd"}, {"member": "Ag", "r²SCAN": 0.21, "PBEsol": 0.14, "RPBE": 0.16, "optB86b-vdW": 0.18}, {"member": "Hf", "r²SCAN": 0.34, "PBEsol": 0.24, "RPBE": 0.29, "optB86b-vdW": 0.25}, {"member": "Ta", "r²SCAN": 0.47, "PBEsol": 0.57, "RPBE": 0.48, "optB86b-vdW": 0.56}, {"member": "W", "r²SCAN": 1.07, "PBEsol": 0.93, "RPBE": 0.98, "optB86b-vdW": 0.92}, {"member": "β-W", "r²SCAN": 1.12, "PBEsol": 1.14, "RPBE": 1.13, "optB86b-vdW": 1.19}, {"member": "Re", "r²SCAN": 0.62, "PBEsol": 0.67, "RPBE": 0.63, "optB86b-vdW": 0.66}, {"member": "Os", "r²SCAN": 1.0, "PBEsol": 1.0, "RPBE": 0.95, "optB86b-vdW": 0.97}, {"member": "Ir", "r²SCAN": 0.62, "PBEsol": 0.61, "RPBE": 0.58, "optB86b-vdW": 0.61}, {"member": "Pt"}, {"member": "Au", "r²SCAN": 0.21, "PBEsol": 0.21, "RPBE": 0.15, "optB86b-vdW": 0.19}]}]}